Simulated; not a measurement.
{"formula": "Ti2NbIr", "space_group": "Ama2", "property": "plasma frequency and Fermi velocity", "method": {"name": "r²SCAN", "program": "The DFT code and BoltzTraP2 26.3.1", "known_error": "In our tests on 28 metals, its plasma frequencies missed the measured ones by 13% in the median and were mostly too high, most of all in the magnets Fe and FeSn, at 1.7 and 2.6 times the measured."}, "notes": ["BoltzTraP2 interpolated the bands from 6500 irreducible k-points. The sums over the Fermi surface are at 300 K, without spin–orbit coupling. The plasma frequency is Drude's, unscreened. All electrons are taken to have one mean free path λ, which isn't calculated. Correlations that make electrons heavier are left out.", "These are the figures of the magnetic order that is given, and can change much with that order."], "caution": "The crystal's structure or ground state is in some doubt; see the notes after the results.", "values": {"plasma_frequency_eV": 3.03, "rms_fermi_velocity_1e5_m_per_s": 2.73, "resistivity_times_mean_free_path_1e-16_ohm_m2": 16.1, "lowest_plasma_frequency_eV": 2.97, "highest_plasma_frequency_eV": 3.06, "resistivity_times_mean_free_path_along_best_axis_1e-16_ohm_m2": 16.0, "resistivity_times_mean_free_path_along_worst_axis_1e-16_ohm_m2": 16.4}, "structure": {"cell": {"a": 5.097, "b": 7.109, "c": 7.092}, "sites": [["Ti", "4a", 0, 0, 0], ["Ti", "4b", 0.25, 0.1233, 0.3705], ["Nb", "4b", 0.25, 0.3725, 0.1201], ["Ir", "4b", 0.25, 0.2479, 0.7466]], "relaxed_in": "r²SCAN", "starting_structure": "a calculated one from the Open Quantum Materials Database"}, "ground_state": {"method": "r²SCAN", "program": "dft", "energy_above_hull_meV_per_atom": 0, "magnetic_order": "antiferromagnetic", "kind_of_order_is_decided_in_this_method": false}, "notes_on_the_results": {"notes": ["The plasma frequency is 3.06 eV along c, 3.05 along b and 2.97 along a, with a root mean square of 3.03. On their own k-mesh, these sums have 0.76 states per eV and atom at the Fermi level.", "The resistivity times λ is 16.0 × 10⁻¹⁶ Ω m² along b, 16.0 along c and 16.4 along a, with a harmonic mean of 16.1.", "The remaining notes are on the crystal's structure and ground state.", "Learned potentials relaxed some other structures of this formula and put them higher, and DFT didn't calculate them, so one may still be lower.", "The magnetic order is undecided, since the lowest states are too close to rank with confidence. DFT often gives a metal weak moments that the real one lacks, so this one's may not be real."]}, "run_times": {"this_property": ["r²SCAN single point with band energies, 32 runs (16 atoms, 350 k-points, spin-polarised): from 60 s (bands at 60 k-points) to 3.5 min (bands at 310 k-points) on 16 vCPUs (AMD EPYC), summing to 64 min.", "BoltzTraP2, band interpolation and Boltzmann transport, 5 runs (16 atoms, 26 bands): from 7 s (60 irreducible k-points) to 63 s (2,353 irreducible k-points) on 4 vCPUs (AMD EPYC), summing to 1.7 min.", "BoltzTraP2, band interpolation and Boltzmann transport (16 atoms, 26 bands, 6,500 irreducible k-points): 2.7 min on 32 vCPUs (Intel Xeon).", "Together these used 19 vCPU-hours."]}}